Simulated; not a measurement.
{"formula": "SrMgSnBr6", "space_group": "P4_2nm", "property": "orbital make-up of the electronic states", "method": {"name": "r²SCAN+rVV10, with Löwdin's projections of the states", "program": "our DFT code", "known_error": "In our tests on 61 crystals, our DFT code and VASP agreed within 0.05 eV on a centre and 1 point on a share nine times in ten, but another choice of orbitals often changes a share by 10 to 60% of itself, and typically moves a centre by 0.1 eV, or by 0.3 for an early metal's d and 0.7 for a metal's p."}, "notes": ["Our DFT code projects the states on free atoms' orbitals, made orthogonal by Löwdin's method, and our own script averages over energy, so counts and shares are approximate.", "A shell's centre is the mean energy of the middle 80% of its filled states, over all its element's atoms, and its marks are the means around their 10% and 90% points. Its count includes its share of the bonds, so a formally empty shell has one too.", "Energies are from the valence-band top, and states are counted down to −17 eV. A shell may have gaps between its marks, so its centre is a mean and needn't be a level. Weight in a distant band can pull a mark far out, and the centre too.", "The shares of the highest filled and the lowest empty state are means over any states that are degenerate with them. Those within 0.3 eV can differ, since a flatter band nearby can outweigh that state.", "The rest of the states lies in shells that aren't named, such as most elements' outer s, or in no orbital, as between the atoms. Most metals' empty p shells aren't projected on, so their neighbours' counts and shares take in part of that weight.", "The empty d shell of Sr is projected on for the shares, and not for the counts.", "The d shell of Sr is wide enough to take in part of the neighbours' states, so its weight in the filled states can be too high.", "These states are calculated without spin–orbit coupling, which would split Br 4p and Sn 5p.", "The remaining notes are on the crystal's structure and ground state.", "The gap of a halide in r²SCAN+rVV10 is typically 25 to 35% too narrow, by our tests.", "With spin–orbit coupling a gap in r²SCAN+rVV10 is usually too narrow, so it needn't be nearer the real one than the gap without."], "values": {"filled_shells": {"Sn 5s": {"electrons_per_atom": 2.0, "centre_eV": -4.76, "lower_mark_eV": -7.0, "upper_mark_eV": -0.1}, "Sn 5p": {"electrons_per_atom": 1.4, "centre_eV": null, "lower_mark_eV": null, "upper_mark_eV": -2.2}, "Br 4p": {"electrons_per_atom": 5.6, "centre_eV": -2.09, "lower_mark_eV": -3.6, "upper_mark_eV": -1.0}}, "shares_within_0.3_eV_of_the_valence_band_top_percent": {"Br 4p": 68, "Sn 5s": 27, "Sr 4d": 2, "the rest": 2}, "shares_within_0.3_eV_of_the_conduction_band_bottom_percent": {"Sn 5p": 60, "Br 4p": 12, "Sr 4d": 5, "the rest": 24}, "shares_of_the_highest_filled_state_percent": {"Br 4p": 69, "Sn 5s": 28, "Sr 4d": 2, "the rest": 2}, "shares_of_the_lowest_empty_state_percent": {"Sn 5p": 61, "Br 4p": 9, "Sr 4d": 4, "the rest": 26}}, "structure": {"cell": {"a": 6.783, "c": 13.003}, "sites": [["Sr", "2a", 0, 0, 0], ["Mg", "2a", 0, 0, 0.3337], ["Sn", "2a", 0, 0, 0.6677], ["Br", "4c", 0.1867, 0.1867, 0.486], ["Br", "4c", 0.1919, 0.1919, 0.1845], ["Br", "4c", 0.2173, 0.2173, 0.8316]], "relaxed_in": "r²SCAN+rVV10", "starting_structure": "a calculated one from the Alexandria database"}, "ground_state": {"method": "r²SCAN+rVV10", "program": "our DFT code", "energy_above_hull_meV_per_atom": 73, "magnetic_order": "none"}, "notes_on_the_results": {"notes": ["Part of Sn 5p lies far down, among the s bands, which pull its lower mark down to −14.3 eV, and can pull its centre too, which comes out at −4.32 eV, so neither is given as a value."]}, "run_times": {"this_property": ["Our DFT code, r²SCAN+rVV10 single point with density of states, 2 runs (18 atoms, 48 k-points, 320-point k-mesh for the density of states): 66 to 69 s each on 16 vCPUs (Intel Xeon).", "Of these, the runs added for the analysis of the shells (methods run: r²SCAN+rVV10) used 18 vCPU-minutes.", "Of these, the runs added for the analysis of the band edges (methods run: r²SCAN+rVV10) used 18 vCPU-minutes.", "A calculation may also rest on runs that weren't added for it."]}}